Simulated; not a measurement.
{"formula": "ZrPtCuSi2", "space_group": "I-4m2", "property": "electric field gradients and quadrupole couplings", "method": {"name": "r²SCAN", "program": "dft", "known_error": "These runs use's own PAW data, which differ from the ground state's."}, "notes": ["The gradients are for atoms at rest. Vzz is the tensor's principal value of largest size. A coupling is the size of eQVzz/h, for the isotope's tabulated quadrupole moment Q (Stone, IAEA, INDC(NDS)-0833, 2021).", "Spin–orbit coupling is left out, which can move the gradients at and beside Pt. In our tests it moved some heavy elements' by next to nothing, and Bi's in Bi₂Se₃ by over half.", "We haven't compared a gradient at Pt with measurement, so the known error doesn't cover it."], "caution": "Some of these results are doubtful; see the notes after them.", "values": {"sites": {"Zr": {"Vzz_1e21_V_per_m2": 1.09, "asymmetry": 0.0, "isotope": "91Zr", "quadrupole_coupling_size_MHz": 4.65, "highest_NQR_line_MHz": 1.39}, "Pt": {"Vzz_1e21_V_per_m2": -4.74, "asymmetry": 0.0, "Vzz_axis": "along c"}, "Cu": {"Vzz_1e21_V_per_m2": 1.74, "asymmetry": 0.0, "isotope": "63Cu", "quadrupole_coupling_size_MHz": 9.24, "highest_NQR_line_MHz": 4.62}, "Si": {"Vzz_1e21_V_per_m2": -0.65, "asymmetry": 0.38}}}, "structure": {"cell": {"a": 3.846, "c": 10.23}, "sites": [["Zr", "2a", 0, 0, 0], ["Pt", "2c", 0, 0.5, 0.25], ["Cu", "2d", 0, 0.5, 0.75], ["Si", "4e", 0, 0, 0.3885]], "relaxed_in": "r²SCAN", "starting_structure": "a guess, made by putting other elements into another crystal's structure, and relaxing or resizing it with learned potentials"}, "ground_state": {"method": "r²SCAN", "program": "dft", "energy_above_hull_meV_per_atom": 0, "magnetic_order": "none"}, "notes_on_the_results": {"notes": ["By Löwdin's projections in the DFT code, Pt's d orbitals hold 9.03 electrons, and dxy + dx²−y² − (dxz + dyz)/2 − dz² is +0.06, with z along the axis of Vzz. These counts move charge from anions to cations, so they compare only between sites with like neighbours, and to about 0.03 electron. A positive imbalance makes Vzz more positive, but uneven p orbitals, which aren't counted, often outweigh it.", "The gradient at Pt is what is left of large parts that cancel.", "At Zr, Cu and Si, a coarser mesh of k-points may change the gradient by up to a quarter, or by 0.04 × 10²¹ V/m² where it is small."]}, "run_times": {"this_property": ["r²SCAN single point with electric field gradients (5 atoms, 5,400 k-points): 67 s on 4 vCPUs (Intel Xeon).", "r²SCAN single point with electric field gradients on a coarser k-mesh as a check (5 atoms, 3,087 k-points): 49 s on 4 vCPUs (Intel Xeon).", "r²SCAN single point (5 atoms, 1,125 k-points): 14 s on 4 vCPUs (AMD EPYC).", "Together these used 8.7 vCPU-minutes."]}}